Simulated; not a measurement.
{"formula": "Ca6GaN5", "space_group": "P6_3/mcm", "property": "vacancy", "of": {"defect": "N vacancy", "site": ["N", "6g", 0.7036, 0, 0.25], "charge": 0}, "method": {"name": "r²SCAN supercell, relaxed in a fixed cell", "program": "dft", "known_error": "In 25 pure metals the vacancy's energy was 0.3 eV from the measured one on average and up to 1.1 eV off, and five vacancies other than O's in compounds with a gap were 0.2 to 1.1 eV too low; no alloy or metallic compound was checked, and of magnetic compounds only two oxides, whose O vacancies were 0.3 and 0.9 eV too high."}, "notes": ["It is in a supercell of 72 atoms that repeats every 10.9 Å.", "In the compound the chemical potential of N is at most its element's, and wherever it is lower, the vacancy costs less by as much.", "This functional tends to spread electrons that may really be localised, with a distortion and a deep level, and no starting structure was made to localise a single one.", "Only the neutral defect was calculated, though in a crystal with a gap a charged one may cost less.", "An element's sites are numbered in the order in which the structure lists them."], "structure": {"cell": {"a": 6.287, "c": 12.131}, "sites": [["Ca", "12k", 0.4099, 0, 0.1228], ["Ga", "2a", 0, 0, 0.25], ["N", "4d", "1/3", "2/3", 0], ["N", "6g", 0.7036, 0, 0.25]], "relaxed_in": "r²SCAN", "starting_structure": "a calculated one from the Materials Project"}, "values": {"formation_energy_with_its_atom_put_in_its_element_eV": 1.67, "the_same_with_no_atom_moved_eV": 2.14, "element_as": "N₂ molecules", "change_of_net_moment_muB": null}, "ground_state": {"method": "r²SCAN", "program": "dft", "energy_above_hull_meV_per_atom": 0, "magnetic_order": "none"}, "notes_on_the_results": {"notes": ["Of the sites that DFT relaxed, the cheapest is N2.", "Relaxing moves the nearest atom, Ga, by 0.16 Å inwards.", "It has no moment in this cell, where both spins share an odd number of electrons equally, though a lone vacancy would have at least one unpaired. A state with 0.7 μB lies 0.05 eV lower in this cell. It was set aside, since it lies higher once each has its estimated correction for band filling. That estimate is rough for such a vacancy, so its moment is unsure. The crystal's gap in r²SCAN is 1.07 eV, and the vacancy leaves 1.0 electrons in the conduction band or near it. Further filled levels lie up to about 0.1 eV above the valence band. Electrons or holes crowd the band of so small a cell, and an estimate of that, 0.44 eV, has been taken off the energy. Even so, the vacancy's energy can lie 0.5 eV from a lone one's.", "A learned potential (PET-OMat) gave DFT its first guesses, and found no other low minimum by pushing the atoms around this vacancy. Also relaxed: N1, 0.63 eV higher (its largest move is Ca's 0.16 Å and its highest filled level lies about 1.7 eV above the valence band).", "The remaining notes are on the crystal's structure and ground state.", "At its size, the gap in r²SCAN is typically 20 to 40% too narrow, by our tests, and can be under half the real one."]}, "run_times": {"this_property": ["The learned potential PET-OMat, relaxations of a supercell with a vacancy (71 atoms, 2 defect positions): 39 s on 16 vCPUs (AMD EPYC).", "r²SCAN relaxation in a fixed cell, 4 runs (2×2×2 k-mesh): from 20 s (71 atoms, 4 steps) to 79 s (71 atoms, spin-polarised, 5 steps) on 16 vCPUs (AMD EPYC), summing to 2.8 min.", "r²SCAN single point, 6 runs (71 atoms): from 23 s (2×2×2 k-mesh) to 80 s (2×2×2 k-mesh, spin-polarised) on 16 vCPUs (AMD EPYC), summing to 5.9 min.", "r²SCAN single point, 3 runs: from 12 s (24 atoms, 24 k-points) to 38 s (71 atoms, 2×2×2 k-mesh) on 4 vCPUs (AMD EPYC), summing to 64 s.", "Together these used 2.6 vCPU-hours.", "Its runs, timed or not, include those on the perfect crystal, but not any shared ones behind its element's energy."]}}